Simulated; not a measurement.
{"formula": "C10H10N4O2", "space_group": "C2/c", "property": "band gap", "method": {"name": "HSE06, without phonons or spin–orbit coupling, but for the values that name the coupling", "program": "dft", "known_error": ""}, "notes": ["HSE06's band edges were sought on its k-mesh, at points where the ground state's bands lie at or near their edges, and where its own levels pointed to a narrower gap. So a place that symmetry doesn't fix is usually taken from those bands, and is only rough.", "Coordinates of k are in the reciprocal axes of the conventional cell."], "caution": "The crystal's structure or ground state is in some doubt; see the notes after the results.", "values": {"band_gap_eV": 3.75, "gap_type": "indirect, but nearly direct", "valence_top_at": "near k = (0.29, 0, −0.27)", "conduction_bottom_at": "near k = (0.57, 0, 0.24)", "least_direct_gap_eV": 3.78, "least_direct_gap_at": "near k = (0.62, 0, 0.18)", "band_gap_with_spin_orbit_eV": 3.75}, "structure": {"cell": {"a": 11.029, "b": 9.47, "c": 9.722, "beta": 115.36}, "sites": [["C", "8f", 0.0245, 0.2466, 0.4482], ["C", "8f", 0.0568, 0.0237, 0.3249], ["C", "8f", 0.0849, 0.3242, 0.5958], ["C", "8f", 0.2004, 0.0625, 0.5661], ["C", "8f", 0.2239, 0.065, 0.0182], ["H", "8f", 0.0286, 0.4207, 0.5865], ["H", "8f", 0.0819, 0.2565, 0.6857], ["H", "8f", 0.1903, 0.3492, 0.6285], ["H", "8f", 0.2014, 0.3572, 0.919], ["H", "8f", 0.2478, 0.1157, 0.674], ["O", "8f", 0.0767, 0.2802, 0.161], ["N", "8f", 0.0928, 0.1209, 0.443], ["N", "8f", 0.1344, 0.0885, 0.8697]], "relaxed_in": "r²SCAN+rVV10", "starting_structure": "a measured one from the Crystallography Open Database"}, "ground_state": {"method": "r²SCAN+rVV10", "program": "dft", "energy_above_hull_meV_per_atom": 230, "band_gap_eV": 2.92, "magnetic_order": "none"}, "notes_on_the_results": {"notes": ["Spin–orbit coupling doesn't change the gap in r²SCAN on this structure, and so is taken not to change HSE06's.", "The remaining notes are on the crystal's structure and ground state.", "Its volume ends 11% smaller and its cell's a ends 8% shorter than in the measured structure from which it began. The calculation leaves out thermal and zero-point expansion."]}, "run_times": {"this_property": ["HSE06 single point with band energies (52 atoms, 30 k-points, bands at 9 k-points): 24 s on 32 vCPUs (AMD EPYC).", "r²SCAN single point, 2 runs (52 atoms): 7 s (30 k-points) and 9 s (100 k-points) on 16 vCPUs (AMD EPYC).", "r²SCAN single point with band energies, 2 runs (52 atoms, 30 k-points): 12 s (bands at 60 k-points) and 14 s (bands at 80 k-points) on 16 vCPUs (AMD EPYC).", "r²SCAN+SOC single point with band energies (52 atoms, 30 k-points, with a search for the band edges over many further k-points): 22 s on 16 vCPUs (AMD EPYC).", "Together these used 30 vCPU-minutes.", "Of these, the runs added for a study of the band edges with spin–orbit coupling (methods run: r²SCAN, r²SCAN+SOC) used 17 vCPU-minutes.", "A calculation may also rest on runs that weren't added for it."]}}